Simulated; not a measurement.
{"formula": "LaCuSiN", "space_group": "P4/nmm", "property": "plasma frequency and Fermi velocity", "method": {"name": "r²SCAN", "program": "The DFT code and BoltzTraP2 26.3.1", "known_error": "In our tests on 28 metals, its plasma frequencies missed the measured ones by 13% in the median and were mostly too high, most of all in the magnets Fe and FeSn, at 1.7 and 2.6 times the measured."}, "notes": ["BoltzTraP2 interpolated the bands from 400 irreducible k-points. The sums over the Fermi surface are at 300 K, without spin–orbit coupling. The plasma frequency is Drude's, unscreened. All electrons are taken to have one mean free path λ, which isn't calculated. Correlations that make electrons heavier are left out."], "values": {"plasma_frequency_eV": 4.35, "rms_fermi_velocity_1e5_m_per_s": 7.21, "resistivity_times_mean_free_path_1e-16_ohm_m2": 20.6, "lowest_plasma_frequency_eV": 2.33, "highest_plasma_frequency_eV": 5.07, "resistivity_times_mean_free_path_along_best_axis_1e-16_ohm_m2": 16.2, "resistivity_times_mean_free_path_along_worst_axis_1e-16_ohm_m2": 45.1}, "structure": {"origin_choice": 2, "cell": {"a": 3.878, "c": 8.399}, "sites": [["La", "2c", 0.25, 0.25, 0.3397], ["Cu", "2a", 0.75, 0.25, 0], ["Si", "2c", 0.25, 0.25, 0.8423], ["N", "2c", 0.25, 0.25, 0.6325]], "relaxed_in": "r²SCAN", "starting_structure": "a calculated one from the Alexandria database"}, "ground_state": {"method": "r²SCAN", "program": "dft", "energy_above_hull_meV_per_atom": 1, "magnetic_order": "none"}, "notes_on_the_results": {"notes": ["The plasma frequency is 5.07 eV in the ab plane and 2.33 along c, with a root mean square of 4.35. On their own k-mesh, these sums have 0.22 states per eV and atom at the Fermi level.", "The resistivity times λ is 16.2 × 10⁻¹⁶ Ω m² in the ab plane and 45.1 along c, with a harmonic mean of 20.6."]}, "run_times": {"this_property": ["r²SCAN single point with band energies, 2 runs (8 atoms, 384 k-points): 13 s (bands at 72 k-points) and 16 s (bands at 165 k-points) on 4 vCPUs (AMD EPYC).", "r²SCAN single point with band energies, 3 runs (8 atoms, 384 k-points): from 12 s (bands at 320 k-points) to 16 s (bands at 400 k-points) on 16 vCPUs (AMD EPYC), summing to 41 s.", "BoltzTraP2, band interpolation and Boltzmann transport, 3 runs (8 atoms, 3 bands): from 4 s (72 irreducible k-points) to 6 s (400 irreducible k-points) on 4 vCPUs (AMD EPYC), summing to 15 s.", "Together these used 14 vCPU-minutes."]}}